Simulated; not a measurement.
{"formula": "AuSnSe", "space_group": "Pnma", "property": "electric field gradients and quadrupole couplings", "method": {"name": "r²SCAN+rVV10", "program": "dft", "known_error": "These runs use's own PAW data, which differ from the ground state's."}, "notes": ["The gradients are for atoms at rest. Vzz is the tensor's principal value of largest size. A coupling is the size of eQVzz/h, for the isotope's tabulated quadrupole moment Q (Stone, IAEA, INDC(NDS)-0833, 2021).", "Spin–orbit coupling is left out, which can move the gradients at and beside Au and Sn. In our tests it moved some heavy elements' by next to nothing, and Bi's in Bi₂Se₃ by over half."], "caution": "Some of these results are doubtful; see the notes after them.", "structure": {"cell": {"a": 7.016, "b": 5.961, "c": 6.92}, "sites": [["Au", "4c", 0.0022, 0.25, 0.0029], ["Sn", "4c", 0.1468, 0.25, 0.6441], ["Se", "4c", 0.368, 0.25, 0.1325]], "relaxed_in": "r²SCAN+rVV10", "starting_structure": "a calculated one from the Alexandria database"}, "values": {"sites": {"Au": {"Vzz_1e21_V_per_m2": 15.4, "asymmetry": 0.24, "Vzz_axis": "along b (towards a neighbouring Au)", "isotope": "197Au", "quadrupole_coupling_size_MHz": 204, "highest_NQR_line_MHz": 103}, "Sn": {"Vzz_1e21_V_per_m2": -25.4, "asymmetry": 0.72}, "Se": {"Vzz_1e21_V_per_m2": -6.54, "asymmetry": 0.34}}}, "ground_state": {"method": "r²SCAN+rVV10", "program": "dft", "energy_above_hull_meV_per_atom": 80, "magnetic_order": "none"}, "notes_on_the_results": {"notes": ["By Löwdin's projections in the DFT code, Au's d orbitals hold 9.66 electrons, and dxy + dx²−y² − (dxz + dyz)/2 − dz² is −0.13, with z along the axis of Vzz. These counts move charge from anions to cations, so they compare only between sites with like neighbours, and to about 0.03 electron. A positive imbalance makes Vzz more positive, but uneven p orbitals, which aren't counted, often outweigh it.", "The gradient at Au is less sure than the known error says. Those of linear gold(I) were 11 to 38% too small, and those of square-planar gold(III) up to 1.9 mm/s off, most of all where the measured one is near zero.", "At Sn and Se, a coarser mesh of k-points may change the gradient by up to a quarter, or by 0.04 × 10²¹ V/m² where it is small."]}, "run_times": {"this_property": ["r²SCAN+rVV10 single point with electric field gradients (12 atoms, 672 k-points): 2.7 min on 4 vCPUs (Intel Xeon).", "r²SCAN+rVV10 single point with electric field gradients on a coarser k-mesh as a check (12 atoms, 300 k-points): 96 s on 4 vCPUs (Intel Xeon).", "r²SCAN+rVV10 single point (12 atoms, 300 k-points): 39 s on 16 vCPUs (Intel Xeon).", "Together these used 28 vCPU-minutes."]}}